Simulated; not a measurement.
{"formula": "C8H12CuN4O6V2", "space_group": "P2_1/c", "property": "electric field gradients and quadrupole couplings", "method": {"name": "r²SCAN+rVV10", "program": "dft", "known_error": "In our tests on 74 crystals, none a known magnet or with a U, 83 quadrupole couplings lay typically 10% from the measured ones, but small ones can be far off, and in four salts with nearly degenerate d orbitals Fe's Mössbauer splittings were mostly 1.6 to 3 times too large."}, "notes": ["The gradients are for atoms at rest. Vzz is the tensor's principal value of largest size. A coupling is the size of eQVzz/h, for the isotope's tabulated quadrupole moment Q (Stone, IAEA, INDC(NDS)-0833, 2021). A site's number counts its element's sites in the structure's order.", "The gradients are those of the magnetic state, whose order, uneven filling of the orbitals or slight distortion can give a site a gradient or an asymmetry that the structure's symmetry forbids. Where it makes a site's atoms differ, the largest is given. An NQR line leaves out the hyperfine field of that order, which would split it.", "Our tests had no ²H, and no ¹⁴N in a molecule. Where water or a CH₃, NH₃ or NH₄ group turns, a measured coupling is an average, and can be far smaller.", "The remaining notes are on the crystal's structure and ground state.", "r²SCAN binds monovalent Cu in oxides too weakly against divalent Cu and the metal, by about 0.1 eV for each Cu atom in our test against measurement. So it makes Cu₂O unstable against CuO and Cu, though the real one is stable.", "Without a U, the gap in r²SCAN+rVV10 of a compound with moments on an open d shell can be several times too narrow.", "r²SCAN+rVV10 can choose the wrong magnetic order, or give one to a crystal that really has none."], "caution": "The crystal's structure or ground state is in some doubt; see the notes after the results.", "structure": {"cell": {"a": 9.367, "b": 5.271, "c": 15.109, "beta": 120.1}, "sites": [["Cu", "2a", 0, 0, 0], ["V", "4e", 0.3782, 0.0462, 0.2251], ["C", "4e", 0.0401, 0.6437, 0.8544], ["C", "4e", 0.0471, 0.5554, 0.1384], ["C", "4e", 0.2063, 0.0979, 0.4838], ["C", "4e", 0.3393, 0.7271, 0.4524], ["O", "4e", 0.2236, 0.5223, 0.6073], ["O", "4e", 0.311, 0.1722, 0.2944], ["O", "4e", 0.4864, 0.7384, 0.7884], ["N", "4e", 0.0579, 0.2057, 0.4428], ["N", "4e", 0.1999, 0.6128, 0.9324], ["H", "4e", -0.0025, 0.2005, 0.1988], ["H", "4e", 0.1768, 0.595, 0.1848], ["H", "4e", 0.2981, 0.5307, 0.4366], ["H", "4e", 0.3173, 0.1644, 0.5499], ["H", "4e", 0.3869, 0.7176, 0.9026], ["H", "4e", 0.4349, 0.7466, 0.5324]], "relaxed_in": "r²SCAN+rVV10", "starting_structure": "a measured one from the Crystallography Open Database"}, "values": {"sites": {"Cu": {"Vzz_1e21_V_per_m2": -6.5, "asymmetry": 0.53, "Vzz_axis": "at 87° to its shortest bond (to O)", "isotope": "63Cu", "quadrupole_coupling_size_MHz": 34.6, "highest_NQR_line_MHz": 18.1}, "V": {"Vzz_1e21_V_per_m2": -3.68, "asymmetry": 0.25, "isotope": "51V", "quadrupole_coupling_size_MHz": 4.62, "highest_NQR_line_MHz": 0.984}, "C1": {"Vzz_1e21_V_per_m2": -2.45, "asymmetry": 0.49}, "C2": {"Vzz_1e21_V_per_m2": -2.25, "asymmetry": 0.06}, "C3": {"Vzz_1e21_V_per_m2": -1.94, "asymmetry": 0.17}, "C4": {"Vzz_1e21_V_per_m2": 3.89, "asymmetry": 0.06}, "O1": {"Vzz_1e21_V_per_m2": 4.19, "asymmetry": 0.61, "isotope": "17O", "quadrupole_coupling_size_MHz": 2.6, "highest_NQR_line_MHz": 0.732}, "O2": {"Vzz_1e21_V_per_m2": -1.89, "asymmetry": 0.68, "isotope": "17O", "quadrupole_coupling_size_MHz": 1.17, "highest_NQR_line_MHz": 0.327}, "O3": {"Vzz_1e21_V_per_m2": 3.6, "asymmetry": 0.67, "isotope": "17O", "quadrupole_coupling_size_MHz": 2.23, "highest_NQR_line_MHz": 0.622}, "N1": {"Vzz_1e21_V_per_m2": -3.73, "asymmetry": 0.79, "isotope": "14N", "quadrupole_coupling_size_MHz": 1.84, "highest_NQR_line_MHz": 1.75}, "N2": {"Vzz_1e21_V_per_m2": -4.26, "asymmetry": 0.16, "isotope": "14N", "quadrupole_coupling_size_MHz": 2.11, "highest_NQR_line_MHz": 1.66}, "H1": {"Vzz_1e21_V_per_m2": 2.92, "asymmetry": 0.08, "isotope": "2H", "quadrupole_coupling_size_MHz": 0.202, "highest_NQR_line_MHz": 0.156}, "H2": {"Vzz_1e21_V_per_m2": 2.98, "asymmetry": 0.06, "isotope": "2H", "quadrupole_coupling_size_MHz": 0.206, "highest_NQR_line_MHz": 0.158}, "H3": {"Vzz_1e21_V_per_m2": 2.76, "asymmetry": 0.09, "isotope": "2H", "quadrupole_coupling_size_MHz": 0.19, "highest_NQR_line_MHz": 0.147}, "H4": {"Vzz_1e21_V_per_m2": 2.83, "asymmetry": 0.1, "isotope": "2H", "quadrupole_coupling_size_MHz": 0.195, "highest_NQR_line_MHz": 0.151}, "H5": {"Vzz_1e21_V_per_m2": 2.7, "asymmetry": 0.07, "isotope": "2H", "quadrupole_coupling_size_MHz": 0.186, "highest_NQR_line_MHz": 0.143}, "H6": {"Vzz_1e21_V_per_m2": 2.69, "asymmetry": 0.1, "isotope": "2H", "quadrupole_coupling_size_MHz": 0.186, "highest_NQR_line_MHz": 0.144}}}, "ground_state": {"method": "r²SCAN+rVV10", "program": "dft", "energy_above_hull_meV_per_atom": 177, "magnetic_order": "ferromagnetic", "kind_of_order_is_decided_in_this_method": false}, "notes_on_the_results": {"notes": ["By Löwdin's projections, Cu's d orbitals hold 9.27 electrons, and dxy + dx²−y² − (dxz + dyz)/2 − dz² is −0.58, with z along the axis of Vzz. These counts move charge from anions to cations, so they compare only between sites with like neighbours, and to about 0.03 electron. A positive imbalance makes Vzz more positive, but uneven p orbitals, which aren't counted, often outweigh it.", "The remaining notes are on the crystal's structure and ground state.", "The magnetic order is undecided, since the lowest states are too close to rank with confidence.", "The gap depends on the order: in r²SCAN+rVV10 and on the same k-points, another state, with opposed spins and no net moment, has a gap that is 0.06 eV wider."]}, "run_times": {"this_property": ["r²SCAN+rVV10 single point with electric field gradients (66 atoms, 72 k-points, spin-polarised): 80 s on 16 vCPUs (AMD EPYC).", "r²SCAN+rVV10 single point (66 atoms, 72 k-points, spin-polarised): 2.1 min on 16 vCPUs (AMD EPYC).", "Together these used 55 vCPU-minutes."]}}